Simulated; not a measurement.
{"material": "amorphous Si₇₂B₁₁Al₁₀La₇ oxynitride with 38% N", "nominal_atomic_percent": {"Al": 3.9, "B": 4.29, "La": 2.73, "N": 23.17, "O": 37.81, "Si": 28.09}, "how_its_cells_were_made": "The learned potential PET-MAD-S 1.6 cooled 6 melts of about 100 atoms (starting temperature 3900 to 4300 K) at 110 to 120 K/ps, with its pressure corrected to DFT's, to 45% of their starting temperature, and then to 300 K in a few ps. VASP, in r²SCAN+rVV10 without spin, then relaxed each glass's atoms and volume at 0 K. Springs kept the hot anions from pairing. So fast a quench leaves more disorder than a real glass has, and the composition may really crystallise or unmix.", "caution": "Some of these results are doubtful; see the notes after them.", "cells": 6, "density": {"method": "The volume that VASP's r²SCAN+rVV10 gave after the learned potential's quench.", "known_error": "It was 4% from the measured density (root mean square) in 45 oxide glasses and dense films.", "g_per_cm3": 2.93}, "thermal_conductivity": {"method": "Calculated by the harmonic theory of Allen and Feldman, in r²SCAN+rVV10 without spin, by our plane-wave PAW DFT code. That relaxed each cell's atoms again at its volume, to 0.003 eV/Å, and found its force constants by perturbation theory, at 500 eV and Γ. They were interpolated to 4×4×4 wavevectors, with the long-ranged forces of the Born charges. A mode's diffusivity sums its couplings to the others by the heat flux, and we gave that sum's delta function a Gaussian's standard deviation of 1.6 to 1.7 meV, which is four spacings of the lower half of the modes. The modes have Bose–Einstein statistics, and the structure is frozen at every temperature. Anharmonicity, the long free paths of sound waves, any electrons' heat and a film's interfaces are left out.", "known_error": "It usually reads low, and it failed its check on films. For about 55 bulk oxide glasses at room temperature, it gave a median 0.8 of the measured value, and 0.65 to 1.1 for eight in ten. About a quarter of those were measured as diffusivities, which we multiplied by our own heat capacities. For 19 oxide and nitride films the median was 0.8 too, but that range was 0.5 to 1.6, and it predicted the changes between one laboratory's films no better than assuming none. In–Zn and In–Ga–Zn oxides read 0.45 to 0.75, and no oxide of Hf or Zr could be checked. Other temperatures are nearly unchecked, and the cold values can be much lower still, as Si₃N₄'s was at 100 K.", "numerical_tests": "In tests on three to fourteen oxide cells each, other k-points, a higher cutoff or HSE06 moved the value at 300 K by under 2%. Twice the atoms moved Al₂O₃'s by 2%, and SiO₂'s by −1 ± 8%. VASP's force constants, with our own sum, agreed within 3% in two cells.", "at_300_k_w_per_m_k": 0.962, "its_standard_error_over_the_cells": 0.02, "by_cell_at_300_k_w_per_m_k": {"1": 0.958, "2": 1.0, "3": 1.0, "4": 0.889, "5": 0.961, "6": 0.955}, "thermal_diffusivity_at_300_k_mm2_per_s": 0.505, "by_temperature_w_per_m_k": {"100 K": 0.407, "150 K": 0.612, "200 K": 0.764, "250 K": 0.876, "300 K": 0.962, "400 K": 1.08, "500 K": 1.15, "600 K": 1.19}}, "minimum_thermal_conductivity": {"method": "Cahill and Pohl's formula, for comparison, with the speeds of sound from Voigt's averages of VASP's r²SCAN+rVV10 elastic constants. For those a learned potential proposed how the ions follow a strain.", "known_error": "For about 75 oxides and nitrides, the value at 300 K was a median 1.0 times the measured one, and 0.7 to 1.6 for eight in ten. Such cells' Young's moduli average about a fifth under the measured ones, so the speeds are probably a tenth low.", "longitudinal_and_transverse_speeds_km_per_s": [7.1, 4.04], "at_300_k_w_per_m_k": 1.2, "at_high_temperature_w_per_m_k": 1.6}, "thermodynamics": {"method": "Our harmonic sums over the same r²SCAN+rVV10 modes of our DFT code, at constant volume.", "known_error": "They weren't checked against measurements. They leave out anharmonicity, expansion, the glass transition and the configurational entropy.", "heat_capacity_j_per_g_k": {"100 K": 0.209, "150 K": 0.344, "200 K": 0.463, "250 K": 0.564, "300 K": 0.65, "400 K": 0.781, "500 K": 0.868, "600 K": 0.928}, "vibrational_entropy_at_300_k_j_per_k_and_mole_of_atoms": 12.9, "zero_point_energy_mev_per_atom": 105.0}, "vibrations": {"method": "Our sums over the same harmonic r²SCAN+rVV10 modes and Allen–Feldman diffusivities of our DFT code, with the cells pooled. A participation ratio is 1 where all atoms share a mode's energy equally.", "known_error": "They weren't checked against measurements. In four cells of various glasses, VASP's wavenumbers agreed within about 5 cm⁻¹ (root mean square). So small a cell describes the lowest band poorly, and overstates a localised mode's participation ratio.", "columns": ["per cent of the modes", "their mean diffusivity in mm²/s", "per cent of the conductivity at 300 K", "their mean participation ratio at Γ", "per cent of the infrared intensity at Γ, by the Born charges of every cell"], "by_wavenumber_per_cm": {"0 to 100": [4.3, 0.825, 11.9, 0.15, 0.4], "100 to 200": [10.6, 0.672, 23.0, 0.4, 1.0], "200 to 300": [11.9, 0.621, 22.2, 0.46, 1.6], "300 to 400": [12.4, 0.528, 17.7, 0.46, 3.6], "400 to 500": [11.3, 0.417, 11.1, 0.44, 7.5], "500 to 600": [7.4, 0.356, 5.2, 0.41, 5.2], "600 to 700": [7.3, 0.284, 3.3, 0.31, 5.1], "700 to 800": [7.3, 0.221, 2.1, 0.29, 9.3], "800 to 900": [7.0, 0.185, 1.3, 0.21, 15.6], "900 to 1000": [6.5, 0.175, 0.9, 0.17, 17.1], "1000 to 1100": [6.2, 0.214, 0.8, 0.16, 14.4], "1100 to 1200": [4.3, 0.219, 0.4, 0.12, 9.7], "1200 to 1300": [1.9, 0.138, 0.1, 0.06, 3.7], "1300 to 1400": [0.9, 0.089, 0.0, 0.04, 2.8], "1400 to 1500": [0.3, 0.053, 0.0, 0.03, 1.1], "1500 to 1600": [0.1, 0.055, 0.0, 0.02, 0.8], "1600 to 1700": [0.1, 0.013, 0.0, null, 0.0], "1900 to 2000": [0.1, 0.039, 0.0, 0.02, 0.7], "2000 to 2100": [0.1, 0.03, 0.0, 0.02, 0.4]}}, "dielectric_response": {"method": "Perturbation theory in r²SCAN+rVV10 by our DFT code, on a shifted 2×2×2 mesh, with the ions' part from the harmonic modes at Γ. One soft mode can dominate that part in a cell, so these are medians over every cell.", "known_error": "These weren't themselves checked against measurements. In 356 oxide cells both constants were a median 2% above those of a method in VASP, whose static constant erred by about 25% against measured oxides. That one was 1.6 to 1.8 times too high for five of nine films with much La or Zr, and only 0.4 to 0.6 of the four highest measured constants, those of Nb₂O₅, SrTa₂O₆, LaLuO₃ and a bismuth borate.", "electronic_dielectric_constant": 3.0, "static_dielectric_constant": 7.15, "mean_born_charges_e": {"Al": 2.79, "B": 1.99, "La": 3.82, "N": -2.18, "O": -1.85, "Si": 3.22}}, "notes_on_the_results": {"caution": ["In these cells, as last relaxed in r²SCAN+rVV10 by our DFT code, boron has only two neighbours within 2 Å at 3 of 26 sites. The learned potential's fast quench often leaves such atoms, which a real glass needn't have. In r²SCAN+rVV10, cells with them typically have a harmonic mode at 1,800 to 2,100 cm⁻¹, which cells without them lack."]}, "run_times": ["r²SCAN+rVV10 relaxation, perturbation theory with a field and Allen–Feldman sums in our DFT code, 6 runs (97 to 100 atoms): 371 to 505 s each on 16 vCPUs (AMD EPYC)."]}